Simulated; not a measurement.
{"formula": "Ta4Nb3Zn", "space_group": "P4/mmm", "property": "relaxed structure and formation energy", "method": {"name": "r²SCAN", "program": "dft", "known_error": "On alloys and other crystals with few anions or none in our tests, it missed measured formation enthalpies by 0.05 eV per atom and volumes by 1.5% on average. Its competing phases and elements may have used any of our builds. Put on one zero, their energies agreed within 0.13 meV per atom in nine of ten, but about one magnetic run in fifty ended in another state."}, "notes": ["A learned potential took the relaxation's first steps, and DFT finished it. No distortion of lower symmetry was looked for, except any that an order of spins or orbitals brings, so the crystal may be unstable against one.", "The values with spin–orbit coupling rest on a further run, with no atom moved. All the others leave it out.", "The hull is built from a list of measured and predicted phases of these elements, in the same method. Most of those were relaxed by a learned potential and then loosely by DFT, which in a few left the potential's cell as it was.", "In our tests the cohesive energies of 22 transition metals missed by 0.4 eV per atom on average, and a compound carries its elements' errors in proportion.", "The states at the Fermi level are averaged over about 0.1 eV.", "A label such as Ta1 counts that element's sites, in the structure's order.", "The formation energy is relative to bcc Ta, bcc Nb and hcp Zn.", "Our list of phases has no other structure of this formula, so none was compared."], "values": {"formation_energy_eV_per_atom": 0.002, "energy_above_hull_meV_per_atom": 54, "cohesive_energy_eV_per_atom": 6.57, "band_gap_eV": 0.0, "states_at_fermi_level_per_eV_per_atom": 1.12, "unenhanced_sommerfeld_coefficient_mJ_per_K2_per_mol_of_atoms": 2.65, "density_g_per_cm3": 12.68, "volume_Å3_per_atom": 17.49, "magnetic_order": "none", "formation_energy_with_spin_orbit_eV_per_atom": 0.0, "band_gap_with_spin_orbit_eV": 0.0, "states_at_fermi_level_with_spin_orbit_per_eV_per_atom": 1.11, "dimensions_of_bonding": 3, "is_polar": false, "nearest_neighbours_Å": {"Ta–Zn": 2.78, "Ta–Nb": 2.83}, "neighbours": {"Ta1": "8 Nb (4 at 2.86 and 4 at 2.88 Å) and 6 Ta (1 at 3.18, 1 at 3.30 and 4 at 3.33 Å)", "Ta2": "4 Zn at 2.78 Å, 4 Nb at 2.83 Å and 6 Ta (1 at 2.93, 1 at 3.18 and 4 at 3.33 Å)", "Nb1": "8 Ta at 2.88 Å and 6 Nb (2 at 3.26 and 4 at 3.33 Å)", "Nb2": "8 Ta (4 at 2.83 and 4 at 2.86 Å), 1 Zn at 3.03 Å and 5 Nb (1 at 3.26 and 4 at 3.33 Å)", "Zn": "8 Ta at 2.78 Å and 2 Nb at 3.03 Å"}, "shortest_distances_of_other_pairs_Å": {"Zn–Zn": 3.33}, "lowest_mixture_of_other_formulas": [{"formula": "Ta2Nb3", "space_group": "C2/m", "share_of_atoms": 0.446, "formation_energy_eV_per_atom": -0.005, "structure_is_by_analogy": true}, {"formula": "Ta", "space_group": "P-42_1m", "share_of_atoms": 0.321, "formation_energy_eV_per_atom": -0.01, "lies_below_the_elements_reference": true, "structure_is_from": "the Materials Project"}, {"formula": "Nb6Zn7", "space_group": "R-3m", "share_of_atoms": 0.232, "formation_energy_eV_per_atom": -0.204, "structure_is_from": "the Materials Project"}], "energy_above_that_mixture_meV_per_atom": 54}, "structure": {"cell": {"a": 3.333, "c": 12.594}, "sites": [["Ta", "2g", 0, 0, 0.1311], ["Ta", "2g", 0, 0, 0.3835], ["Nb", "1c", 0.5, 0.5, 0], ["Nb", "2h", 0.5, 0.5, 0.2591], ["Zn", "1d", 0.5, 0.5, 0.5]], "relaxed_in": "r²SCAN", "before_relaxation": {"source": "a calculated one from the Alexandria database", "space_group": "P4/mmm", "cell": {"a": 3.353, "c": 12.646}, "sites": [["Ta", "2g", 0, 0, 0.1308], ["Ta", "2g", 0, 0, 0.3835], ["Nb", "1c", 0.5, 0.5, 0], ["Nb", "2h", 0.5, 0.5, 0.259], ["Zn", "1d", 0.5, 0.5, 0.5]]}}, "notes_on_the_results": {"notes": ["No lower state came from starting with parallel or opposed spins."]}, "run_times": {"relaxation_and_ground_state": ["The learned potential PET-MAD, first guess at the structure, which DFT may not use (8 atoms): 12 s on 4 vCPUs (AMD EPYC).", "r²SCAN single point, 18 runs: from 11 s (8 atoms, 256 k-points, light settings) to 26 s (16 atoms, 128 k-points, spin-polarised, light settings) on 4 vCPUs (AMD EPYC), summing to 5.1 min.", "r²SCAN single point (16 atoms, 128 k-points, spin-polarised, light settings): 14 s on 16 vCPUs (AMD EPYC).", "r²SCAN relaxation (8 atoms, 256 k-points, 5 steps): 16 s on 4 vCPUs (AMD EPYC).", "r²SCAN relaxation (8 atoms, 676 k-points, 5 steps): 11 s on 16 vCPUs (AMD EPYC).", "r²SCAN single point with band energies (8 atoms, 324 k-points, bands at 169 k-points): 20 s on 4 vCPUs (AMD EPYC).", "r²SCAN single point with density of states (8 atoms, 144 k-points, 1,152-point k-mesh for the density of states): 15 s on 4 vCPUs (AMD EPYC).", "r²SCAN+SOC single point with density of states (8 atoms, 144 k-points, 1,152-point k-mesh for the density of states): 16 s on 16 vCPUs (AMD EPYC).", "Together these used 36 vCPU-minutes."]}}